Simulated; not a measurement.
{"formula": "Cs2SiP2", "space_group": "Ibam", "property": "dielectric response", "method": {"name": "r²SCAN perturbation theory for the field, and r²SCAN+rVV10 finite displacements for the vibrations, at 0 K", "program": "dft", "known_error": "In our tests against measurements, in r²SCAN, electronic permittivities of main-group and closed-shell compounds were typically 4% too high (65 crystals), and static ones under 20 were 4% off (85, mostly measured at room temperature)."}, "notes": ["The indices and the reflectance, at normal incidence, hold well below the gap and above the vibrations, and the polarisability is by Clausius and Mossotti's relation. A single permittivity is a mean over directions, and the single index and the reflectance follow from the mean electronic permittivity. The principal indices are listed lowest first, and the birefringence is their spread.", "Tensors have x along a and y in the plane of a and b, and a Born tensor is that of the atom at its site's listed position, with a row for each direction of the field.", "The listed frequencies are harmonic, at Γ and transverse, with each degenerate set given once. Stability away from Γ wasn't calculated.", "The remaining notes are on the crystal's structure and ground state.", "The gap in r²SCAN+rVV10 is typically 20 to 30% too narrow, by our tests."], "structure": {"cell": {"a": 7.413, "b": 14.144, "c": 6.171}, "sites": [["Cs", "8j", 0.1624, 0.351, 0], ["Si", "4a", 0, 0, 0.25], ["P", "8j", 0.153, 0.0874, 0]], "relaxed_in": "r²SCAN+rVV10", "starting_structure": "a measured one from the Crystallography Open Database"}, "values": {"static_permittivity": 9.13, "electronic_permittivity": 5.2, "ionic_permittivity": 3.93, "refractive_index": 2.28, "principal_refractive_indices": [2.117, 2.139, 2.56], "birefringence": 0.443, "reflectance_below_the_gap": 0.152, "electronic_polarisability_Å3_per_formula_unit": 22.5, "static_permittivity_tensor": [[8.59, 0, 0], [0, 7.38, 0], [0, 0, 11.4]], "electronic_permittivity_tensor": [[4.57, 0, 0], [0, 4.48, 0], [0, 0, 6.55]], "born_charges_e": [{"site": "Cs", "mean": 1.32, "tensor": [[1.35, 0.35, 0], [0.26, 1.29, 0], [0, 0, 1.31]]}, {"site": "Si", "mean": 1.85, "tensor": [[0.72, 0, 0], [0, 0.76, 0], [0, 0, 4.07]]}, {"site": "P", "mean": -2.24, "tensor": [[-1.71, -0.48, 0], [-0.47, -1.67, 0], [0, 0, -3.34]]}], "infrared_active_frequencies_cm-1": [43, 59, 95, 109, 119, 167, 195, 414, 455, 471], "permittivity_that_each_adds": [0.28, 0.21, 0.88, 1.0, 0.69, 0.0, 0.0, 0.74, 0.06, 0.06], "other_optical_frequencies_cm-1": [44, 51, 54, 66, 69, 72, 78, 107, 143, 208, 214, 291, 329, 365, 385, 387, 475], "highest_polar_longitudinal_frequency_cm-1": 482}, "ground_state": {"method": "r²SCAN+rVV10", "program": "dft", "energy_above_hull_meV_per_atom": 0, "magnetic_order": "none"}, "notes_on_the_results": {"notes": ["Of the 3.93 that the ions add to the mean permittivity, 1.00 comes from the vibration at 109 cm⁻¹ (kinetic energy 50% P, 34% Cs and 16% Si), 0.88 from that at 95 cm⁻¹ (49% P, 26% Si and 25% Cs) and 0.74 from that at 414 cm⁻¹ (66% Si and 34% P). The lowest vibration that adds 0.1 or more is at 43 cm⁻¹ (91% Cs), and adds 0.28. The polar vibrations' mean frequency, weighted by what each adds and taken over inverse squares, is 94 cm⁻¹.", "The lowest optical vibration's kinetic energy is 91% Cs, and the highest one's 68% Si and 32% P.", "The structure's symmetry forbids piezoelectricity."]}, "run_times": {"this_property": ["r²SCAN+rVV10 finite-difference Γ-point phonons with their ground state (10 atoms, 48 k-points): 53 s on 16 vCPUs (Intel Xeon).", "r²SCAN DFPT permittivity and Born charges with their ground state (10 atoms, 48 k-points, further k-points of its own for the field's response): 18 s on 16 vCPUs (AMD EPYC).", "Together these used 19 vCPU-minutes."]}}